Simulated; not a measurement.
{"material": "amorphous Al₀.₉Pr₀.₁O₁.₅ on 4H-SiC", "family": "amorphous insulators on GaN and silicon carbide", "design": {"channel": "4H-SiC", "host": "Al", "guest": "Pr", "share": 0.1, "nitrogen": 0}, "what": "one periodic stack of amorphous Al₀.₉Pr₀.₁O₁.₅ and 4H-SiC(0001), with two interfaces", "formula": "Al40Pr4C120H24O78Si120", "method": "Quenched from the melt with the learned potential PET-MAD, and partly relaxed in r²SCAN (our DFT code) with the channel's inner planes held. The barriers use this stack's line-up, HSE06 edges for the channel, and dielectric-dependent PBE0 edges for the vibrating glass. The channel is two mirrored halves, whose backs are capped with hydrogen and face each other across a gap.", "check_against_measurements": {"summary": "Barriers for holes were compared with 18 photoemission values from three groups, mostly of simple oxides on GaN. A change of insulator within one group's values was 0.63 eV off, against 1.03 eV for predicting no change, but among the metal oxides alone it was hardly better than predicting no change. Barriers for electrons failed the same check (1.6 eV off, no better than no change), and oxynitrides, the interface's own dipole and the other properties are unchecked.", "properties": {"barrier for holes": {"bar": "missed, with an error in a change of 0.63 eV, where 0.5 was allowed and predicting no change gives 1.03", "least_change_taken_as_resolved": "0.65 eV"}}, "failed": {"barrier for electrons": "an error in a change of 1.63 eV, against a bar of 0.50 and 1.60 for predicting no change"}}, "known_limit": "Against 12 measured cases on GaN and SiC, ten of this method's conduction edges were within about 0.8 eV, as often high as low. MgO's was about 3 eV too low, and that of an oxide of Al and Ti 1.5 eV too high. So a change in the barrier for electrons between insulators was no better than predicting none. Where our DFT code holds a lanthanide's 4f shell in the core, it uses pslibrary's PAW files with an added f projector. That projector was set by agreement with VASP, so a repeat in VASP isn't wholly independent.", "caveats": ["The learned potential treated Pr as La. DFT has Pr with its 4f shell in the core, so the edges leave out any 4f levels.", "By our own rule, a cell is partly crystallised if its cations' strongest Bragg peak is over half a perfect crystal's. Glassy ones have 0.15 to 0.4 of it, and some lie between.", "The hybrid's gaps of these glasses can miss those of real films by about 2 eV either way. Silica's is 9.9 eV against a measured 8.9 (Afanas'ev and Stesmans, 2000), and MgO's barriers on GaN are 2.3 eV for holes and 0.1 for electrons, against a measured 1.2 and 2.8 (Supardan and colleagues, 2019)."], "against_photoemission": "This very pair wasn't compared. In the check's Al₂O₃ on 4H-SiC, the insulator's conduction edge over the channel's valence edge is 0.82 eV below one group's measured value, and the barrier for holes is 0.71 eV above one group's measured value. This design may miss by another amount.", "quench_ps": 13.8, "partly_crystallised": false, "strongest_bragg_peak_of_the_cations": 0.25, "barriers_ev": {"electrons": 0.959, "holes": 2.893}, "r2scan_gap_at_one_k_point_ev": 2.636, "largest_force_left_ev_angstrom": 0.315, "structure_from_learned_potential": {"lattice_angstrom": [[9.228, 5.328, 0.0], [-9.228, 5.328, 0.0], [0.0, 0.0, 45.129]], "sites_fractional": [["Si", 0.0008, 0.5065, 0.607], ["Si", 0.1668, 0.8386, 0.609], ["Si", 0.9948, 0.9997, 0.6075], ["Si", 0.1621, 0.3379, 0.6061], ["Si", 0.3371, 0.6731, 0.6084], ["Si", 0.3305, 0.1756, 0.609], ["Si", 0.501, 0.5036, 0.6077], ["Si", 0.6708, 0.8424, 0.6062], ["Si", 0.5027, 0.0071, 0.6072], ["Si", 0.6748, 0.3379, 0.6067], ["Si", 0.8365, 0.6705, 0.6079], ["Si", 0.8372, 0.1724, 0.6063], ["C", 0.1706, 0.6731, 0.5943], ["C", 0.3338, 0.0076, 0.5953], ["C", 0.1638, 0.1693, 0.594], ["C", 0.3343, 0.5036, 0.594], ["C", 0.502, 0.839, 0.5932], ["C", 0.5021, 0.3365, 0.5944], ["C", 0.6683, 0.6711, 0.5947], ["C", 0.8343, 0.0043, 0.592], ["C", 0.6685, 0.1696, 0.5928], ["C", 0.8348, 0.506, 0.5925], ["C", 0.0006, 0.836, 0.5934], ["C", 0.0003, 0.34, 0.5921], ["Si", 0.1674, 0.6679, 0.5521], ["Si", 0.3331, 0.0015, 0.5523], ["Si", 0.1661, 0.1666, 0.5518], ["Si", 0.3334, 0.5008, 0.5518], ["Si", 0.5002, 0.8344, 0.5515], ["Si", 0.5001, 0.3335, 0.552], ["Si", 0.667, 0.6672, 0.5519], ["Si", 0.8334, 0.0006, 0.551], ["Si", 0.6668, 0.1668, 0.5513], ["Si", 0.8336, 0.5013, 0.5513], ["Si", 0.0, 0.8333, 0.5517], ["Si", 0.0, 0.3346, 0.551], ["C", 0.1667, 0.5, 0.5376], ["C", 0.3333, 0.8333, 0.5376], ["C", 0.1667, 1.0, 0.5376], ["C", 0.3333, 0.3333, 0.5376], ["C", 0.5, 0.6667, 0.5376], ["C", 0.5, 0.1667, 0.5376], ["C", 0.6667, 0.5, 0.5376], ["C", 0.8333, 0.8333, 0.5376], ["C", 0.6667, 1.0, 0.5376], ["C", 0.8333, 0.3333, 0.5376], ["C", 0.0, 0.6667, 0.5376], ["C", 0.0, 0.1667, 0.5376], ["Si", 0.1667, 0.5, 0.4957], ["Si", 0.3333, 0.8333, 0.4957], ["Si", 0.1667, 1.0, 0.4957], ["Si", 0.3333, 0.3333, 0.4957], ["Si", 0.5, 0.6667, 0.4957], ["Si", 0.5, 0.1667, 0.4957], ["Si", 0.6667, 0.5, 0.4957], ["Si", 0.8333, 0.8333, 0.4957], ["Si", 0.6667, 1.0, 0.4957], ["Si", 0.8333, 0.3333, 0.4957], ["Si", 0.0, 0.6667, 0.4957], ["Si", 0.0, 0.1667, 0.4957], ["C", 0.1667, 0.6667, 0.4817], ["C", 0.3333, 0.0, 0.4817], ["C", 0.1667, 0.1667, 0.4817], ["C", 0.3333, 0.5, 0.4817], ["C", 0.5, 0.8333, 0.4817], ["C", 0.5, 0.3333, 0.4817], ["C", 0.6667, 0.6667, 0.4817], ["C", 0.8333, 0.0, 0.4817], ["C", 0.6667, 0.1667, 0.4817], ["C", 0.8333, 0.5, 0.4817], ["C", 0.0, 0.8333, 0.4817], ["C", 0.0, 0.3333, 0.4817], ["Si", 0.1667, 0.6667, 0.4399], ["Si", 0.3333, 0.0, 0.4399], ["Si", 0.1667, 0.1667, 0.4399], ["Si", 0.3333, 0.5, 0.4399], ["Si", 0.5, 0.8333, 0.4399], ["Si", 0.5, 0.3333, 0.4399], ["Si", 0.6667, 0.6667, 0.4399], ["Si", 0.8333, 0.0, 0.4399], ["Si", 0.6667, 0.1667, 0.4399], ["Si", 0.8333, 0.5, 0.4399], ["Si", 0.0, 0.8333, 0.4399], ["Si", 0.0, 0.3333, 0.4399], ["C", 1.0, 0.5, 0.426], ["C", 0.1667, 0.8333, 0.426], ["C", 0.0, 0.0, 0.426], ["C", 0.1667, 0.3333, 0.426], ["C", 0.3333, 0.6667, 0.426], ["C", 0.3333, 0.1667, 0.426], ["C", 0.5, 0.5, 0.426], ["C", 0.6667, 0.8333, 0.426], ["C", 0.5, 1.0, 0.426], ["C", 0.6667, 0.3333, 0.426], ["C", 0.8333, 0.6667, 0.426], ["C", 0.8333, 0.1667, 0.426], ["Si", 1.0, 0.5, 0.3841], ["Si", 0.1667, 0.8333, 0.3841], ["Si", 0.0, 0.0, 0.3841], ["Si", 0.1667, 0.3333, 0.3841], ["Si", 0.3333, 0.6667, 0.3841], ["Si", 0.3333, 0.1667, 0.3841], ["Si", 0.5, 0.5, 0.3841], ["Si", 0.6667, 0.8333, 0.3841], ["Si", 0.5, 1.0, 0.3841], ["Si", 0.6667, 0.3333, 0.3841], ["Si", 0.8333, 0.6667, 0.3841], ["Si", 0.8333, 0.1667, 0.3841], ["C", 0.1667, 0.6667, 0.3701], ["C", 0.3333, 0.0, 0.3701], ["C", 0.1667, 0.1667, 0.3701], ["C", 0.3333, 0.5, 0.3701], ["C", 0.5, 0.8333, 0.3701], ["C", 0.5, 0.3333, 0.3701], ["C", 0.6667, 0.6667, 0.3701], ["C", 0.8333, 0.0, 0.3701], ["C", 0.6667, 0.1667, 0.3701], ["C", 0.8333, 0.5, 0.3701], ["C", 0.0, 0.8333, 0.3701], ["C", 0.0, 0.3333, 0.3701], ["H", 0.1667, 0.6667, 0.3464], ["H", 0.3333, 0.0, 0.3464], ["H", 0.1667, 0.1667, 0.3464], ["H", 0.3333, 0.5, 0.3464], ["H", 0.5, 0.8333, 0.3464], ["H", 0.5, 0.3333, 0.3464], ["H", 0.6667, 0.6667, 0.3464], ["H", 0.8333, 0.0, 0.3464], ["H", 0.6667, 0.1667, 0.3464], ["H", 0.8333, 0.5, 0.3464], ["H", 0.0, 0.8333, 0.3464], ["H", 0.0, 0.3333, 0.3464], ["Si", 0.0026, 0.5037, 0.9997], ["Si", 0.1679, 0.8355, 0.9996], ["Si", 0.0017, 0.0028, 0.0018], ["Si", 0.1649, 0.3332, 0.9984], ["Si", 0.3372, 0.6673, 0.9979], ["Si", 0.3341, 0.1698, 0.0014], ["Si", 0.4998, 0.5007, 0.9999], ["Si", 0.6685, 0.8375, 1.0], ["Si", 0.4966, 0.0046, 0.0008], ["Si", 0.6682, 0.3372, 0.0012], ["Si", 0.832, 0.6687, 0.0016], ["Si", 0.8327, 0.1726, 0.9995], ["C", 0.1702, 0.6694, 0.0125], ["C", 0.3306, 0.0012, 0.015], ["C", 0.166, 0.1689, 0.0144], ["C", 0.3328, 0.4996, 0.0128], ["C", 0.5012, 0.8363, 0.0129], ["C", 0.5017, 0.3358, 0.0142], ["C", 0.6657, 0.6696, 0.0142], ["C", 0.8344, 0.0049, 0.0132], ["C", 0.6668, 0.1703, 0.0142], ["C", 0.8348, 0.5037, 0.0143], ["C", 0.9994, 0.834, 0.0142], ["C", 0.0003, 0.3357, 0.0136], ["Si", 0.1678, 0.6672, 0.0551], ["Si", 0.3326, 0.9999, 0.0562], ["Si", 0.1664, 0.1673, 0.056], ["Si", 0.3329, 0.4998, 0.0552], ["Si", 0.4999, 0.8333, 0.0553], ["Si", 0.5004, 0.3336, 0.056], ["Si", 0.6661, 0.6672, 0.056], ["Si", 0.8335, 0.0012, 0.0558], ["Si", 0.6668, 0.1675, 0.056], ["Si", 0.8336, 0.5006, 0.0561], ["Si", 0.0001, 0.8333, 0.0561], ["Si", 0.0002, 0.3337, 0.0555], ["C", 0.1667, 0.5, 0.0696], ["C", 0.3333, 0.8333, 0.0696], ["C", 0.1667, 1.0, 0.0696], ["C", 0.3333, 0.3333, 0.0696], ["C", 0.5, 0.6667, 0.0696], ["C", 0.5, 0.1667, 0.0696], ["C", 0.6667, 0.5, 0.0696], ["C", 0.8333, 0.8333, 0.0696], ["C", 0.6667, 1.0, 0.0696], ["C", 0.8333, 0.3333, 0.0696], ["C", 0.0, 0.6667, 0.0696], ["C", 0.0, 0.1667, 0.0696], ["Si", 0.1667, 0.5, 0.1116], ["Si", 0.3333, 0.8333, 0.1116], ["Si", 0.1667, 1.0, 0.1116], ["Si", 0.3333, 0.3333, 0.1116], ["Si", 0.5, 0.6667, 0.1116], ["Si", 0.5, 0.1667, 0.1116], ["Si", 0.6667, 0.5, 0.1116], ["Si", 0.8333, 0.8333, 0.1116], ["Si", 0.6667, 1.0, 0.1116], ["Si", 0.8333, 0.3333, 0.1116], ["Si", 0.0, 0.6667, 0.1116], ["Si", 0.0, 0.1667, 0.1116], ["C", 0.1667, 0.6667, 0.1256], ["C", 0.3333, 0.0, 0.1256], ["C", 0.1667, 0.1667, 0.1256], ["C", 0.3333, 0.5, 0.1256], ["C", 0.5, 0.8333, 0.1256], ["C", 0.5, 0.3333, 0.1256], ["C", 0.6667, 0.6667, 0.1256], ["C", 0.8333, 0.0, 0.1256], ["C", 0.6667, 0.1667, 0.1256], ["C", 0.8333, 0.5, 0.1256], ["C", 0.0, 0.8333, 0.1256], ["C", 0.0, 0.3333, 0.1256], ["Si", 0.1667, 0.6667, 0.1674], ["Si", 0.3333, 0.0, 0.1674], ["Si", 0.1667, 0.1667, 0.1674], ["Si", 0.3333, 0.5, 0.1674], ["Si", 0.5, 0.8333, 0.1674], ["Si", 0.5, 0.3333, 0.1674], ["Si", 0.6667, 0.6667, 0.1674], ["Si", 0.8333, 0.0, 0.1674], ["Si", 0.6667, 0.1667, 0.1674], ["Si", 0.8333, 0.5, 0.1674], ["Si", 0.0, 0.8333, 0.1674], ["Si", 0.0, 0.3333, 0.1674], ["C", 1.0, 0.5, 0.1812], ["C", 0.1667, 0.8333, 0.1812], ["C", 0.0, 0.0, 0.1812], ["C", 0.1667, 0.3333, 0.1812], ["C", 0.3333, 0.6667, 0.1812], ["C", 0.3333, 0.1667, 0.1812], ["C", 0.5, 0.5, 0.1812], ["C", 0.6667, 0.8333, 0.1812], ["C", 0.5, 1.0, 0.1812], ["C", 0.6667, 0.3333, 0.1812], ["C", 0.8333, 0.6667, 0.1812], ["C", 0.8333, 0.1667, 0.1812], ["Si", 1.0, 0.5, 0.2232], ["Si", 0.1667, 0.8333, 0.2232], ["Si", 0.0, 0.0, 0.2232], ["Si", 0.1667, 0.3333, 0.2232], ["Si", 0.3333, 0.6667, 0.2232], ["Si", 0.3333, 0.1667, 0.2232], ["Si", 0.5, 0.5, 0.2232], ["Si", 0.6667, 0.8333, 0.2232], ["Si", 0.5, 1.0, 0.2232], ["Si", 0.6667, 0.3333, 0.2232], ["Si", 0.8333, 0.6667, 0.2232], ["Si", 0.8333, 0.1667, 0.2232], ["C", 0.1667, 0.6667, 0.2371], ["C", 0.3333, 0.0, 0.2371], ["C", 0.1667, 0.1667, 0.2371], ["C", 0.3333, 0.5, 0.2371], ["C", 0.5, 0.8333, 0.2371], ["C", 0.5, 0.3333, 0.2371], ["C", 0.6667, 0.6667, 0.2371], ["C", 0.8333, 0.0, 0.2371], ["C", 0.6667, 0.1667, 0.2371], ["C", 0.8333, 0.5, 0.2371], ["C", 0.0, 0.8333, 0.2371], ["C", 0.0, 0.3333, 0.2371], ["H", 0.1667, 0.6667, 0.2609], ["H", 0.3333, 0.0, 0.2609], ["H", 0.1667, 0.1667, 0.2609], ["H", 0.3333, 0.5, 0.2609], ["H", 0.5, 0.8333, 0.2609], ["H", 0.5, 0.3333, 0.2609], ["H", 0.6667, 0.6667, 0.2609], ["H", 0.8333, 0.0, 0.2609], ["H", 0.6667, 0.1667, 0.2609], ["H", 0.8333, 0.5, 0.2609], ["H", 0.0, 0.8333, 0.2609], ["H", 0.0, 0.3333, 0.2609], ["O", 0.8526, 0.1783, 0.6415], ["Pr", 0.5076, 0.1996, 0.6788], ["O", 0.429, 0.4012, 0.6946], ["Al", 0.0075, 0.7634, 0.668], ["O", 0.1714, 0.0488, 0.9137], ["O", 0.188, 0.4909, 0.907], ["Al", 0.4224, 0.4274, 0.7334], ["Al", 0.6624, 0.5015, 0.947], ["O", 0.2559, 0.3233, 0.7541], ["Al", 0.828, 0.8952, 0.6698], ["Al", 0.0385, 0.6375, 0.7306], ["O", 0.816, 0.67, 0.9634], ["Al", 0.7255, 0.2503, 0.8241], ["Al", 0.1105, 0.2242, 0.7298], ["O", 0.3534, 0.6669, 0.9622], ["O", 0.3758, 0.6554, 0.7956], ["O", 0.3584, 0.2018, 0.7969], ["Al", 0.3475, 0.6169, 0.9256], ["Al", 0.4637, 0.1697, 0.8664], ["Al", 0.0708, 0.3525, 0.8253], ["O", 0.3262, 0.2015, 0.646], ["O", 0.9586, 0.2364, 0.7408], ["O", 0.4278, 0.822, 0.8462], ["Al", 0.1003, 0.5184, 0.8764], ["O", 0.0294, 0.1692, 0.8069], ["Al", 0.5102, 0.849, 0.6584], ["O", 0.7557, 0.1188, 0.8432], ["O", 0.4093, 0.0479, 0.7152], ["O", 0.6729, 0.8566, 0.6434], ["Pr", 0.5918, 0.9738, 0.9284], ["O", 0.4676, 0.3294, 0.8731], ["Al", 0.8443, 0.3492, 0.9472], ["O", 0.9891, 0.4957, 0.9639], ["Al", 0.5165, 0.9813, 0.7254], ["O", 0.156, 0.3211, 0.9624], ["O", 0.9705, 0.9835, 0.643], ["O", 0.7688, 0.8741, 0.7379], ["O", 0.5416, 0.3854, 0.7487], ["O", 0.6882, 0.5069, 0.9094], ["O", 0.5729, 0.5177, 0.8041], ["O", 0.5551, 0.0907, 0.8857], ["O", 0.8647, 0.0566, 0.691], ["O", 0.8963, 0.3371, 0.69], ["O", 0.1055, 0.9683, 0.8057], ["O", 0.9083, 0.6327, 0.8022], ["Al", 0.2947, 0.7234, 0.8205], ["Al", 0.3593, 0.6834, 0.7572], ["Al", 0.3067, 0.0319, 0.8167], ["O", 0.448, 0.6038, 0.7365], ["Pr", 0.1131, 0.2434, 0.916], ["O", 0.8221, 0.1855, 0.9628], ["Al", 0.2078, 0.2344, 0.7905], ["O", 0.6889, 0.3601, 0.9633], ["Al", 0.2925, 0.3355, 0.6653], ["O", 0.323, 0.1665, 0.9656], ["O", 0.4916, 0.0168, 0.9654], ["O", 0.6969, 0.3383, 0.6423], ["O", 0.6636, 0.7146, 0.6903], ["O", 0.7586, 0.3469, 0.8578], ["O", 0.363, 0.6926, 0.6443], ["O", 0.4924, 0.4941, 0.6446], ["Al", 0.8403, 0.8378, 0.9478], ["Al", 0.1856, 0.0121, 0.9501], ["O", 0.896, 0.468, 0.7476], ["O", 0.9509, 0.8557, 0.6926], ["Al", 0.9432, 0.8773, 0.7307], ["O", 0.9962, 0.6305, 0.6932], ["O", 0.809, 0.8226, 0.8114], ["O", 0.5068, 0.003, 0.6441], ["O", 0.6458, 0.8867, 0.8759], ["Al", 0.7521, 0.6448, 0.8204], ["O", 0.8376, 0.3534, 0.909], ["Al", 0.9755, 0.2352, 0.6706], ["O", 0.2377, 0.8379, 0.8036], ["Al", 0.0603, 0.8005, 0.7886], ["O", 0.9921, 0.511, 0.6424], ["O", 0.4873, 0.6009, 0.9055], ["O", 0.1721, 0.5657, 0.8395], ["Al", 0.9568, 0.9889, 0.8199], ["O", 0.2833, 0.0345, 0.8555], ["O", 0.0115, 0.7747, 0.75], ["Al", 0.5743, 0.9948, 0.854], ["O", 0.2542, 0.3854, 0.8146], ["O", 0.5385, 0.8733, 0.6967], ["O", 0.5162, 0.4982, 0.964], ["O", 0.8553, 0.1138, 0.9019], ["O", 0.0037, 0.9879, 0.964], ["Al", 0.8708, 0.4639, 0.7862], ["O", 0.6873, 0.3405, 0.7951], ["Al", 0.4256, 0.5418, 0.816], ["Al", 0.5914, 0.7684, 0.7207], ["O", 0.7431, 0.5971, 0.8584], ["O", 0.699, 0.1277, 0.7305], ["O", 0.0482, 0.0521, 0.7428], ["O", 0.015, 0.3297, 0.8643], ["O", 0.1549, 0.3381, 0.6428], ["O", 0.002, 0.6097, 0.8822], ["O", 0.5181, 0.1128, 0.8297], ["Al", 0.5341, 0.3511, 0.7854], ["O", 0.7029, 0.4538, 0.6891], ["O", 0.3901, 0.7733, 0.9045], ["O", 0.1913, 0.6512, 0.7467], ["O", 0.9667, 0.9915, 0.8589], ["O", 0.1639, 0.8504, 0.9635], ["Al", 0.4761, 0.7247, 0.8756], ["O", 0.693, 0.8486, 0.9631], ["O", 0.5056, 0.8557, 0.7509], ["O", 0.9228, 0.3605, 0.8075], ["O", 0.8609, 0.8524, 0.9102], ["O", 0.8405, 0.6718, 0.6453], ["O", 0.1437, 0.2735, 0.6928], ["Al", 0.8536, 0.4584, 0.6691], ["Al", 0.8519, 0.3085, 0.7274], ["Al", 0.5615, 0.5166, 0.8801], ["O", 0.4867, 0.5979, 0.8517], ["Al", 0.6104, 0.5411, 0.6767], ["O", 0.1569, 0.8436, 0.6449], ["Al", 0.8274, 0.2378, 0.8778], ["Al", 0.8081, 0.4932, 0.8827], ["Pr", 0.0776, 0.8667, 0.8808], ["Al", 0.8249, 0.057, 0.729], ["Al", 0.8275, 0.9546, 0.8838]]}, "structure_after_r2scan": {"lattice_angstrom": [[9.228, 5.328, 0.0], [-9.228, 5.328, 0.0], [0.0, 0.0, 45.129]], "sites_fractional": [["Si", 0.9972, 0.5035, 0.6081], ["Si", 0.1655, 0.8327, 0.6095], ["Si", 0.9966, 0.9978, 0.6068], ["Si", 0.1632, 0.3329, 0.6061], ["Si", 0.3358, 0.6682, 0.6086], ["Si", 0.3329, 0.1679, 0.6082], ["Si", 0.4977, 0.4966, 0.6076], ["Si", 0.6691, 0.8356, 0.606], ["Si", 0.5034, 0.001, 0.6078], ["Si", 0.6716, 0.3323, 0.6066], ["Si", 0.8343, 0.6695, 0.6078], ["Si", 0.8366, 0.1679, 0.6069], ["C", 0.1682, 0.6678, 0.5948], ["C", 0.3339, 0.0006, 0.5955], ["C", 0.1655, 0.1653, 0.5936], ["C", 0.3329, 0.4997, 0.594], ["C", 0.5013, 0.8343, 0.5933], ["C", 0.5011, 0.3321, 0.5939], ["C", 0.6656, 0.6654, 0.5944], ["C", 0.8336, 0.9999, 0.5922], ["C", 0.6679, 0.1649, 0.593], ["C", 0.8326, 0.5034, 0.5931], ["C", 0.0006, 0.8336, 0.5937], ["C", 0.0001, 0.3376, 0.5932], ["Si", 0.1669, 0.6667, 0.5523], ["Si", 0.3333, 0.0, 0.5524], ["Si", 0.1664, 0.1659, 0.5516], ["Si", 0.3331, 0.5001, 0.5518], ["Si", 0.5002, 0.8338, 0.5515], ["Si", 0.5001, 0.3329, 0.5518], ["Si", 0.6665, 0.6659, 0.5518], ["Si", 0.8332, 1.0, 0.5511], ["Si", 0.6667, 0.1658, 0.5515], ["Si", 0.8333, 0.501, 0.5515], ["Si", 0.0001, 0.8331, 0.5518], ["Si", 0.0, 0.3346, 0.5515], ["C", 0.1667, 0.5, 0.5376], ["C", 0.3333, 0.8333, 0.5376], ["C", 0.1667, 1.0, 0.5376], ["C", 0.3333, 0.3333, 0.5376], ["C", 0.5, 0.6667, 0.5376], ["C", 0.5, 0.1667, 0.5376], ["C", 0.6667, 0.5, 0.5376], ["C", 0.8333, 0.8333, 0.5376], ["C", 0.6667, 1.0, 0.5376], ["C", 0.8333, 0.3333, 0.5376], ["C", 0.0, 0.6667, 0.5376], ["C", 0.0, 0.1667, 0.5376], ["Si", 0.1667, 0.5, 0.4957], ["Si", 0.3333, 0.8333, 0.4957], ["Si", 0.1667, 1.0, 0.4957], ["Si", 0.3333, 0.3333, 0.4957], ["Si", 0.5, 0.6667, 0.4957], ["Si", 0.5, 0.1667, 0.4957], ["Si", 0.6667, 0.5, 0.4957], ["Si", 0.8333, 0.8333, 0.4957], ["Si", 0.6667, 1.0, 0.4957], ["Si", 0.8333, 0.3333, 0.4957], ["Si", 0.0, 0.6667, 0.4957], ["Si", 0.0, 0.1667, 0.4957], ["C", 0.1667, 0.6667, 0.4817], ["C", 0.3333, 0.0, 0.4817], ["C", 0.1667, 0.1667, 0.4817], ["C", 0.3333, 0.5, 0.4817], ["C", 0.5, 0.8333, 0.4817], ["C", 0.5, 0.3333, 0.4817], ["C", 0.6667, 0.6667, 0.4817], ["C", 0.8333, 0.0, 0.4817], ["C", 0.6667, 0.1667, 0.4817], ["C", 0.8333, 0.5, 0.4817], ["C", 0.0, 0.8333, 0.4817], ["C", 0.0, 0.3333, 0.4817], ["Si", 0.1667, 0.6667, 0.4399], ["Si", 0.3333, 0.0, 0.4399], ["Si", 0.1667, 0.1667, 0.4399], ["Si", 0.3333, 0.5, 0.4399], ["Si", 0.5, 0.8333, 0.4399], ["Si", 0.5, 0.3333, 0.4399], ["Si", 0.6667, 0.6667, 0.4399], ["Si", 0.8333, 0.0, 0.4399], ["Si", 0.6667, 0.1667, 0.4399], ["Si", 0.8333, 0.5, 0.4399], ["Si", 0.0, 0.8333, 0.4399], ["Si", 0.0, 0.3333, 0.4399], ["C", 1.0, 0.5, 0.426], ["C", 0.1667, 0.8333, 0.426], ["C", 0.0, 0.0, 0.426], ["C", 0.1667, 0.3333, 0.426], ["C", 0.3333, 0.6667, 0.426], ["C", 0.3333, 0.1667, 0.426], ["C", 0.5, 0.5, 0.426], ["C", 0.6667, 0.8333, 0.426], ["C", 0.5, 1.0, 0.426], ["C", 0.6667, 0.3333, 0.426], ["C", 0.8333, 0.6667, 0.426], ["C", 0.8333, 0.1667, 0.426], ["Si", 1.0, 0.5, 0.3841], ["Si", 0.1667, 0.8333, 0.3841], ["Si", 0.0, 0.0, 0.3841], ["Si", 0.1667, 0.3333, 0.3841], ["Si", 0.3333, 0.6667, 0.3841], ["Si", 0.3333, 0.1667, 0.3841], ["Si", 0.5, 0.5, 0.3841], ["Si", 0.6667, 0.8333, 0.3841], ["Si", 0.5, 1.0, 0.3841], ["Si", 0.6667, 0.3333, 0.3841], ["Si", 0.8333, 0.6667, 0.3841], ["Si", 0.8333, 0.1667, 0.3841], ["C", 0.1667, 0.6667, 0.3701], ["C", 0.3333, 0.0, 0.3701], ["C", 0.1667, 0.1667, 0.3701], ["C", 0.3333, 0.5, 0.3701], ["C", 0.5, 0.8333, 0.3701], ["C", 0.5, 0.3333, 0.3701], ["C", 0.6667, 0.6667, 0.3701], ["C", 0.8333, 0.0, 0.3701], ["C", 0.6667, 0.1667, 0.3701], ["C", 0.8333, 0.5, 0.3701], ["C", 0.0, 0.8333, 0.3701], ["C", 0.0, 0.3333, 0.3701], ["H", 0.1667, 0.6667, 0.3464], ["H", 0.3333, 0.0, 0.3464], ["H", 0.1667, 0.1667, 0.3464], ["H", 0.3333, 0.5, 0.3464], ["H", 0.5, 0.8333, 0.3464], ["H", 0.5, 0.3333, 0.3464], ["H", 0.6667, 0.6667, 0.3464], ["H", 0.8333, 0.0, 0.3464], ["H", 0.6667, 0.1667, 0.3464], ["H", 0.8333, 0.5, 0.3464], ["H", 0.0, 0.8333, 0.3464], ["H", 0.0, 0.3333, 0.3464], ["Si", 0.9987, 0.4982, 0.9985], ["Si", 0.1677, 0.8324, 0.9992], ["Si", 0.9991, 0.9986, 0.0016], ["Si", 0.1704, 0.3381, 0.9971], ["Si", 0.3359, 0.664, 0.9981], ["Si", 0.3316, 0.1648, 0.9999], ["Si", 0.5004, 0.4982, 0.0002], ["Si", 0.6661, 0.8331, 0.0006], ["Si", 0.4985, 0.0025, 0.9997], ["Si", 0.6669, 0.3321, 0.0013], ["Si", 0.8301, 0.6627, 0.0016], ["Si", 0.8363, 0.169, 0.9993], ["C", 0.1675, 0.6651, 0.0118], ["C", 0.3316, 0.999, 0.0144], ["C", 0.1652, 0.1681, 0.0129], ["C", 0.3347, 0.4992, 0.0133], ["C", 0.4996, 0.8334, 0.0129], ["C", 0.4994, 0.3307, 0.0138], ["C", 0.6659, 0.6666, 0.0145], ["C", 0.8334, 0.0009, 0.0135], ["C", 0.6689, 0.1672, 0.0137], ["C", 0.8335, 0.4995, 0.0143], ["C", 0.9987, 0.8307, 0.0138], ["C", 0.0029, 0.3344, 0.013], ["Si", 0.167, 0.6662, 0.0548], ["Si", 0.3329, 0.9996, 0.0557], ["Si", 0.1662, 0.1675, 0.0554], ["Si", 0.3331, 0.4996, 0.0553], ["Si", 0.4995, 0.8328, 0.0553], ["Si", 0.4996, 0.3323, 0.0558], ["Si", 0.6661, 0.6666, 0.0561], ["Si", 0.8334, 0.0007, 0.0558], ["Si", 0.6672, 0.1669, 0.0557], ["Si", 0.8336, 0.5, 0.056], ["Si", 0.9998, 0.8326, 0.0559], ["Si", 0.001, 0.3337, 0.0551], ["C", 0.1667, 0.5, 0.0696], ["C", 0.3333, 0.8333, 0.0696], ["C", 0.1667, 1.0, 0.0696], ["C", 0.3333, 0.3333, 0.0696], ["C", 0.5, 0.6667, 0.0696], ["C", 0.5, 0.1667, 0.0696], ["C", 0.6667, 0.5, 0.0696], ["C", 0.8333, 0.8333, 0.0696], ["C", 0.6667, 1.0, 0.0696], ["C", 0.8333, 0.3333, 0.0696], ["C", 0.0, 0.6667, 0.0696], ["C", 0.0, 0.1667, 0.0696], ["Si", 0.1667, 0.5, 0.1116], ["Si", 0.3333, 0.8333, 0.1116], ["Si", 0.1667, 1.0, 0.1116], ["Si", 0.3333, 0.3333, 0.1116], ["Si", 0.5, 0.6667, 0.1116], ["Si", 0.5, 0.1667, 0.1116], ["Si", 0.6667, 0.5, 0.1116], ["Si", 0.8333, 0.8333, 0.1116], ["Si", 0.6667, 1.0, 0.1116], ["Si", 0.8333, 0.3333, 0.1116], ["Si", 0.0, 0.6667, 0.1116], ["Si", 0.0, 0.1667, 0.1116], ["C", 0.1667, 0.6667, 0.1256], ["C", 0.3333, 0.0, 0.1256], ["C", 0.1667, 0.1667, 0.1256], ["C", 0.3333, 0.5, 0.1256], ["C", 0.5, 0.8333, 0.1256], ["C", 0.5, 0.3333, 0.1256], ["C", 0.6667, 0.6667, 0.1256], ["C", 0.8333, 0.0, 0.1256], ["C", 0.6667, 0.1667, 0.1256], ["C", 0.8333, 0.5, 0.1256], ["C", 0.0, 0.8333, 0.1256], ["C", 0.0, 0.3333, 0.1256], ["Si", 0.1667, 0.6667, 0.1674], ["Si", 0.3333, 0.0, 0.1674], ["Si", 0.1667, 0.1667, 0.1674], ["Si", 0.3333, 0.5, 0.1674], ["Si", 0.5, 0.8333, 0.1674], ["Si", 0.5, 0.3333, 0.1674], ["Si", 0.6667, 0.6667, 0.1674], ["Si", 0.8333, 0.0, 0.1674], ["Si", 0.6667, 0.1667, 0.1674], ["Si", 0.8333, 0.5, 0.1674], ["Si", 0.0, 0.8333, 0.1674], ["Si", 0.0, 0.3333, 0.1674], ["C", 1.0, 0.5, 0.1812], ["C", 0.1667, 0.8333, 0.1812], ["C", 0.0, 0.0, 0.1812], ["C", 0.1667, 0.3333, 0.1812], ["C", 0.3333, 0.6667, 0.1812], ["C", 0.3333, 0.1667, 0.1812], ["C", 0.5, 0.5, 0.1812], ["C", 0.6667, 0.8333, 0.1812], ["C", 0.5, 1.0, 0.1812], ["C", 0.6667, 0.3333, 0.1812], ["C", 0.8333, 0.6667, 0.1812], ["C", 0.8333, 0.1667, 0.1812], ["Si", 1.0, 0.5, 0.2232], ["Si", 0.1667, 0.8333, 0.2232], ["Si", 0.0, 0.0, 0.2232], ["Si", 0.1667, 0.3333, 0.2232], ["Si", 0.3333, 0.6667, 0.2232], ["Si", 0.3333, 0.1667, 0.2232], ["Si", 0.5, 0.5, 0.2232], ["Si", 0.6667, 0.8333, 0.2232], ["Si", 0.5, 1.0, 0.2232], ["Si", 0.6667, 0.3333, 0.2232], ["Si", 0.8333, 0.6667, 0.2232], ["Si", 0.8333, 0.1667, 0.2232], ["C", 0.1667, 0.6667, 0.2371], ["C", 0.3333, 0.0, 0.2371], ["C", 0.1667, 0.1667, 0.2371], ["C", 0.3333, 0.5, 0.2371], ["C", 0.5, 0.8333, 0.2371], ["C", 0.5, 0.3333, 0.2371], ["C", 0.6667, 0.6667, 0.2371], ["C", 0.8333, 0.0, 0.2371], ["C", 0.6667, 0.1667, 0.2371], ["C", 0.8333, 0.5, 0.2371], ["C", 0.0, 0.8333, 0.2371], ["C", 0.0, 0.3333, 0.2371], ["H", 0.1667, 0.6667, 0.2609], ["H", 0.3333, 0.0, 0.2609], ["H", 0.1667, 0.1667, 0.2609], ["H", 0.3333, 0.5, 0.2609], ["H", 0.5, 0.8333, 0.2609], ["H", 0.5, 0.3333, 0.2609], ["H", 0.6667, 0.6667, 0.2609], ["H", 0.8333, 0.0, 0.2609], ["H", 0.6667, 0.1667, 0.2609], ["H", 0.8333, 0.5, 0.2609], ["H", 0.0, 0.8333, 0.2609], ["H", 0.0, 0.3333, 0.2609], ["O", 0.857, 0.1708, 0.6421], ["Pr", 0.5124, 0.1802, 0.6802], ["O", 0.4166, 0.3719, 0.6946], ["Al", 0.0075, 0.7271, 0.669], ["O", 0.1302, 0.014, 0.9127], ["O", 0.1273, 0.418, 0.9072], ["Al", 0.4064, 0.3841, 0.734], ["Al", 0.652, 0.4848, 0.9467], ["O", 0.2351, 0.2844, 0.7523], ["Al", 0.8182, 0.8394, 0.6689], ["Al", 0.0161, 0.5876, 0.7329], ["O", 0.8103, 0.6565, 0.9636], ["Al", 0.6699, 0.1711, 0.8251], ["Al", 0.0975, 0.1747, 0.7273], ["O", 0.3481, 0.6574, 0.962], ["O", 0.3364, 0.5883, 0.796], ["O", 0.302, 0.12, 0.795], ["Al", 0.2842, 0.5271, 0.9308], ["Al", 0.4099, 0.095, 0.868], ["Al", 0.0177, 0.2693, 0.8249], ["O", 0.334, 0.1828, 0.6454], ["O", 0.9445, 0.1871, 0.7362], ["O", 0.3697, 0.7427, 0.8481], ["Al", 0.0456, 0.4467, 0.8755], ["O", 0.9742, 0.0888, 0.8054], ["Al", 0.5128, 0.836, 0.6592], ["O", 0.6964, 0.0396, 0.8455], ["O", 0.3972, 0.0093, 0.7141], ["O", 0.6708, 0.8379, 0.6432], ["Pr", 0.5154, 0.8777, 0.9296], ["O", 0.4293, 0.2598, 0.8746], ["Al", 0.8303, 0.3287, 0.9466], ["O", 0.9762, 0.4818, 0.9627], ["Al", 0.497, 0.9396, 0.7269], ["O", 0.1811, 0.3532, 0.9603], ["O", 0.9763, 0.9926, 0.6434], ["O", 0.7647, 0.8431, 0.7382], ["O", 0.5085, 0.318, 0.7484], ["O", 0.6579, 0.4618, 0.9093], ["O", 0.5158, 0.4371, 0.8038], ["O", 0.4941, 0.0104, 0.8876], ["O", 0.8488, 0.005, 0.6889], ["O", 0.8346, 0.2902, 0.692], ["O", 0.0487, 0.8853, 0.8096], ["O", 0.8545, 0.5562, 0.8031], ["Al", 0.2447, 0.6466, 0.8208], ["Al", 0.339, 0.6309, 0.7578], ["Al", 0.2535, 0.9579, 0.8177], ["O", 0.4427, 0.5639, 0.7375], ["Pr", 0.035, 0.1817, 0.9208], ["O", 0.8416, 0.181, 0.9625], ["Al", 0.1487, 0.1509, 0.7851], ["O", 0.6829, 0.3479, 0.9637], ["Al", 0.2893, 0.3049, 0.6645], ["O", 0.3131, 0.1547, 0.9641], ["O", 0.498, 0.0129, 0.9645], ["O", 0.6889, 0.3256, 0.6419], ["O", 0.655, 0.6869, 0.6906], ["O", 0.7082, 0.2755, 0.8582], ["O", 0.3621, 0.6852, 0.6443], ["O", 0.4822, 0.478, 0.6444], ["Al", 0.8268, 0.8207, 0.9489], ["Al", 0.1775, 0.0, 0.9481], ["O", 0.8763, 0.4162, 0.7507], ["O", 0.9547, 0.8275, 0.694], ["Al", 0.9394, 0.844, 0.7327], ["O", 0.9823, 0.5929, 0.6954], ["O", 0.7526, 0.7446, 0.8092], ["O", 0.5106, 0.9925, 0.6449], ["O", 0.5827, 0.8036, 0.8788], ["Al", 0.695, 0.5686, 0.8193], ["O", 0.8078, 0.3052, 0.9085], ["Al", 0.9782, 0.1447, 0.6635], ["O", 0.1885, 0.7631, 0.8046], ["Al", 0.0093, 0.7245, 0.7914], ["O", 0.9787, 0.5162, 0.6437], ["O", 0.4253, 0.5172, 0.9069], ["O", 0.1199, 0.4848, 0.8385], ["Al", 0.8974, 0.9107, 0.8191], ["O", 0.2305, 0.9635, 0.8565], ["O", 0.9833, 0.7217, 0.7522], ["Al", 0.5148, 0.9149, 0.8563], ["O", 0.1976, 0.3044, 0.8117], ["O", 0.5376, 0.8462, 0.6979], ["O", 0.5149, 0.4939, 0.9645], ["O", 0.7886, 0.0416, 0.9034], ["O", 0.9926, 0.9791, 0.9635], ["Al", 0.8203, 0.3876, 0.788], ["O", 0.6347, 0.2614, 0.7954], ["Al", 0.3681, 0.4599, 0.8163], ["Al", 0.581, 0.7328, 0.7224], ["O", 0.687, 0.5243, 0.8572], ["O", 0.6798, 0.0821, 0.7342], ["O", 0.0564, 0.0176, 0.7484], ["O", 0.9611, 0.253, 0.8646], ["O", 0.1563, 0.3154, 0.6427], ["O", 0.9568, 0.5521, 0.8787], ["O", 0.4629, 0.0365, 0.831], ["Al", 0.4808, 0.2711, 0.7849], ["O", 0.6902, 0.4381, 0.6885], ["O", 0.322, 0.6826, 0.9062], ["O", 0.1728, 0.5987, 0.7458], ["O", 0.8985, 0.9118, 0.8582], ["O", 0.1619, 0.8438, 0.963], ["Al", 0.4105, 0.6382, 0.8777], ["O", 0.6834, 0.8371, 0.9637], ["O", 0.4825, 0.8062, 0.7512], ["O", 0.8665, 0.2768, 0.8083], ["O", 0.8232, 0.8047, 0.9114], ["O", 0.8405, 0.6897, 0.6457], ["O", 0.1332, 0.2041, 0.6897], ["Al", 0.8376, 0.4269, 0.6708], ["Al", 0.8315, 0.2626, 0.7287], ["Al", 0.509, 0.4446, 0.8811], ["O", 0.4251, 0.5159, 0.8525], ["Al", 0.5896, 0.5134, 0.6771], ["O", 0.1517, 0.829, 0.6454], ["Al", 0.7735, 0.1695, 0.8788], ["Al", 0.7621, 0.4324, 0.8809], ["Pr", 0.0236, 0.8097, 0.8817], ["Al", 0.7982, 0.0138, 0.7252], ["Al", 0.7682, 0.887, 0.8841]]}, "definitions": "The barrier for holes is the channel's valence edge less the insulator's, and that for electrons is the insulator's conduction edge less the channel's. By our own rule, the glass's valence edge passes over one filled level for every 20 anions, which in oxides usually puts it 0.2 to 0.7 eV under the highest, and with nitrogen can put it further. Its conduction edge passes over up to as many empty levels that are spread over fewer than ten atoms.", "run_times": ["r²SCAN and HSE06 on the channel's crystal in our DFT code (8 atoms): 8 s on 16 vCPUs (Intel Xeon).", "melt, quench and vibrations of the glass with PET-MAD, 6 runs (120 atoms): 2,309 to 3,077 s each on 4 vCPUs (AMD EPYC).", "r²SCAN relaxation of the glass in our DFT code, 6 runs (120 atoms): 86 to 641 s each on 16 vCPUs (AMD EPYC, Intel Xeon).", "levels of the glass in our DFT code, once with HSE06 and twice with dielectric-dependent PBE0, 6 runs (120 atoms): 146 to 392 s each on 16 vCPUs (AMD EPYC, Intel Xeon).", "melt and quench of the insulator on the channel with PET-MAD, 10 runs (290 atoms): 682 to 1,990 s each on 16 vCPUs (AMD EPYC, Intel Xeon).", "r²SCAN relaxation of the stack in our DFT code, 10 runs (386 atoms): 260 to 548 s each on 16 vCPUs (Intel Xeon)."]}